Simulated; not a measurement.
{"formula": "Fe3Cr2Si3O12", "space_group": "Cc", "property": "band gap and magnetic moments under pressure", "method": {"name": "r²SCAN+U (U = 2.5 eV on Fe and 1 eV on Cr), from cells of slightly less and more volume with the shape and atoms relaxed, at 0 K", "program": "dft", "known_error": "In our tests of r²SCAN on nine mostly stiff crystals without moments, the gap's dE/d ln V was on average 1.0 eV from the measured one and its dE/dP 7 meV per GPa, though a soft crystal's error per GPa can be many times that, and those tests say nothing of a magnet's slopes."}, "notes": ["The remaining notes are on the crystal's structure and ground state.", "In our tests on oxides, the gap in r²SCAN with a U missed measured ones by 0.5 eV on average, and was about as often too wide as too narrow.", "r²SCAN+U can choose the wrong magnetic order, or give one to a crystal that really has none.", "With a U, an order of the d orbitals can distort a crystal far more than it really does."], "caution": "The crystal's structure or ground state is in some doubt; see the notes after the results.", "structure": {"cell": {"a": 11.693, "b": 16.554, "c": 10.102, "beta": 125.17}, "sites": [["Fe", "4a", 0, 0.063, 0], ["Fe", "4a", 0.1218, 0.4369, 0.248], ["Fe", "4a", 0.249, 0.1863, 0.0014], ["Fe", "4a", 0.3098, 0.1266, 0.3713], ["Fe", "4a", 0.3114, 0.3739, 0.8751], ["Fe", "4a", 0.3697, 0.1871, 0.7485], ["Cr", "4a", 0.0602, 0.2505, 0.1235], ["Cr", "4a", 0.0608, 0.25, 0.6242], ["Cr", "4a", 0.3117, 0.0005, 0.6241], ["Cr", "4a", 0.3116, 0.4997, 0.6244], ["Si", "4a", 0.0004, 0.4369, 0.4997], ["Si", "4a", 0.0611, 0.3762, 0.8747], ["Si", "4a", 0.062, 0.1242, 0.3754], ["Si", "4a", 0.1227, 0.0633, 0.7479], ["Si", "4a", 0.2504, 0.3124, 0.4995], ["Si", "4a", 0.3719, 0.3131, 0.2473], ["O", "4a", 0.015, 0.1884, 0.9319], ["O", "4a", 0.0439, 0.3545, 0.0204], ["O", "4a", 0.0807, 0.1467, 0.2309], ["O", "4a", 0.1061, 0.3116, 0.316], ["O", "4a", 0.1302, 0.3036, 0.8324], ["O", "4a", 0.166, 0.0614, 0.9335], ["O", "4a", 0.1658, 0.4531, 0.6426], ["O", "4a", 0.1691, 0.4504, 0.9139], ["O", "4a", 0.1743, 0.155, 0.7455], ["O", "4a", 0.1958, 0.0079, 0.2079], ["O", "4a", 0.2252, 0.1049, 0.5223], ["O", "4a", 0.2263, 0.2919, 0.6404], ["O", "4a", 0.2592, 0.2416, 0.2075], ["O", "4a", 0.3088, 0.4034, 0.5072], ["O", "4a", 0.3148, 0.4042, 0.2419], ["O", "4a", 0.3604, 0.2404, 0.5338], ["O", "4a", 0.3962, 0.2935, 0.1064], ["O", "4a", 0.3975, 0.1036, 0.2294], ["O", "4a", 0.4263, 0.0081, 0.5383], ["O", "4a", 0.448, 0.1546, 0.002], ["O", "4a", 0.4548, 0.4505, 0.8352], ["O", "4a", 0.4573, 0.4537, 0.1062], ["O", "4a", 0.4594, 0.0608, 0.8151], ["O", "4a", 0.491, 0.3037, 0.9163]], "relaxed_in": "r²SCAN+U (U = 2.5 eV on Fe and 1 eV on Cr)", "starting_structure": "a calculated one from the Materials Project"}, "values": {"gap_slope_with_pressure_meV_per_GPa": -11.1, "gap_slope_with_log_volume_eV": 1.87, "least_direct_gap_slope_with_log_volume_eV": 1.82, "log_moment_slope_with_log_volume": 0.02, "hydrostatic_bulk_modulus_GPa": 169}, "ground_state": {"method": "r²SCAN+U", "program": "dft", "energy_above_hull_meV_per_atom": 34, "band_gap_eV": 3.11, "magnetic_order": "ferromagnetic", "kind_of_order_is_decided_in_this_method": false}, "notes_on_the_results": {"notes": ["With 2% less and more volume (steps of 0.02 in ln V), and the shape and atoms relaxed, in the same magnetic order, the pressure changes by +3.56 and −3.21 GPa, which is a bulk modulus of 169 GPa. Each 1% of volume changes a by 0.34%, b by 0.33% and c by 0.35%, and the angles too.", "The r²SCAN+U gap changes by −41 meV when squeezed and by +34 meV when stretched, so dE/d ln V is 1.87 eV and dE/dP is −11.1 meV per GPa.", "The least direct gap changes by −38 meV when squeezed and by +35 meV when stretched, so its dE/d ln V is 1.82 eV and its dE/dP is −10.8 meV per GPa.", "The integral of the spin density's size, which is 0.91 μB per atom, changes by −0.05% when squeezed and by +0.05% when stretched, so d ln m/d ln V is 0.02. The net moment doesn't change.", "The remaining notes are on the crystal's structure and ground state.", "The crystal's structure is within 0.1 Å of space group Ia-3d.", "The crystal's relaxation began in space group Ia-3d with 80 atoms in the primitive cell, and didn't keep that symmetry.", "The magnetic order is undecided, since the lowest states are too close to rank with confidence."]}, "run_times": {"this_property": ["r²SCAN+U relaxation in a fixed cell, 7 runs (80 atoms, 60 k-points, spin-polarised): from 3.9 min (1 step) to 16 min (5 steps) on 16 vCPUs (AMD EPYC), summing to 72 min.", "r²SCAN+U single point with band energies, 3 runs (80 atoms, 60 k-points, bands at 56 k-points, spin-polarised): 3.9 to 6.4 min each on 16 vCPUs (AMD EPYC), summing to 17 min.", "Together these used 24 vCPU-hours."]}}